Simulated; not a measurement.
{"property": "core-level binding energies and their shifts (XPS)", "surface": "dried amorphous SiO₂, with strained, exposed Si and 1.4 free OH per nm²", "species": "butanal (butanal), adsorbed whole. Its O is bonded to 1 Si of the surface.", "structure_from": "r²SCAN+rVV10 in our DFT code relaxed it, after a search with a learned potential. It's the lowest structure found in which the adsorbate stays whole, but the search also met a lower product of a reaction.", "series": ["Core levels after adsorption of aldehydes and ketones on dried amorphous SiO₂, with strained, exposed Si and 1.4 free OH per nm², changing the groups on the carbonyl", "Core levels after adsorption of butanal on amorphous SiO₂, changing how the surface is ended"], "slab": "The slab was cut from a glass that the learned potential PET-MAD-S 1.6 quenched from the melt, and that r²SCAN+rVV10 relaxed to zero stress. Its lower part is held, and the cut bonds there are capped with H or OH. That potential chose which silanols to condense, and annealed the top, and r²SCAN+rVV10 then chose among several forms. Here its cell has 59 O, 29 Si, 16 H and 4 C in all, on 1.45 nm², which makes 0.69 of the added species per nm². This is one patch of 1.5 nm² of one glass, whose sites differ from each other and from other patches'. It has strained small rings, and hollows about 5 Å deep. Its two silanols are a vicinal pair, with no hydrogen bond. One top Si is strongly flattened, and may be unusually reactive. The clean face is metastable, as a rearranged form of a slab of 95 atoms lies about 2.4 eV lower in r²SCAN+rVV10.", "definition": "A binding energy is the energy that takes one electron out of that atom's core shell, with the other electrons relaxed and the nuclei held, as in the main line of an X-ray photoelectron spectrum (XPS). It counts from the clean face's vacuum level, with the substrate's own lines held where they are on the clean face, as spectra are aligned in practice. A measured spectrum counts from the sample's Fermi level, and so lies several eV lower, so it's the distances between the lines here, the substrate's included, that compare with one. A shift is this line less the other, so that a positive one is a higher binding energy. Its initial-state part is the change in the depth of the shell's Kohn–Sham level without a hole, and its final-state part is the rest, which is negative where the hole is better screened. Satellites, multiplets and vibrations are left out.", "method": "Plane-wave PAW DFT in VASP 6.6.1, in r²SCAN, HSE06 and PBEsol, all on that one structure, with a cutoff of 450 eV, real-space projectors, Gaussian smearing of 0.05 eV, the Γ point, and the Coulomb kernel cut off across the vacuum. The PAW files are O, Si_GW, H and C. Each energy is the difference of two self-consistent total energies, with and without the hole (ΔSCF). The hole is spherical and has no spin, and the rest of the core is frozen. The runs have no spin. The electron leaves the slab. Our own classical correction turns the thin slab, with a hole in every cell, into a thick solid with one hole. It treats the hole as a charge in a layered dielectric (after Komsa and Pasquarello, Phys. Rev. Lett. 110, 095505, 2013), whose permittivity is the slab's own answer to a field in r²SCAN. With a hole the bands' fillings are held, with few or no empty bands, so VASP's warnings of too few bands and of their order are expected. The energy is minimised until a step gains under 3 meV, or for at most 16 steps (twice, if those still gain over 30), in PBEsol from the ground state's orbitals, and then in each other functional from the last one's. That aims at the state which grows out of the ground state, though where the hole pulls an empty level down, electrons can drift into it. Charges are Bader's, from critic2, and count the hole's own. They're only a rough guide to a shift, since a hole makes its atom's basin swell, and the border between two atoms of one element moves easily. So a species' gain of Bader electrons overstates what the hole draws from the slab, most of all where its atom is bonded to the surface. A bond here is a distance within about 0.4 Å of the sum of two covalent radii.", "scale": "The calculation gives only differences, so each functional is made to match one measured line of each element, which no shift depends on: O 1s at 539.9 eV in H2O gas (as given by Ozaki et al., 2016); C 1s at 290.84 eV in CH4 gas (as given by Wang and Chong, 2025); Si 2p3/2 at 107.1 eV in SiH4 gas (our estimate from the 107.3 eV that Ozaki et al., 2016 give for Si 2p, which we take for the doublet's centre).", "known_errors": "Our lab check was on OH, water and small molecules on oxides, half of them on TiO₂. r²SCAN missed 14 measured shifts between two lines of one element in one sample by 0.30 eV on average, or 11% of their mean size (HSE06 by 0.31 eV and PBEsol by 0.29 eV), and by 1.1 at most, and had the right sign in 14 of the 14 of 0.2 eV or more. It missed 4 distances between lines of unlike elements by 0.34 eV on average, or 0.16% (HSE06 by 0.26 eV and PBEsol by 0.53 eV), and by 0.5 at most. That met our own marks. It had no case like this one, with such a species on this sort of substrate, so these values' errors may be larger. On the molecules by which we chose the PAW files, r²SCAN's shifts differed on average from those of all-electron PySCF, whose whole core relaxes, by 0.03 eV for O (2%; 8 molecules; 0.05 eV in the final-state part alone), 0.05 eV for C (1%; 10 molecules; 0.03 eV in the final-state part alone) and 0.18 eV for Si (7%; 6 molecules; 0.11 eV in the final-state part alone). In tests on a few insulators and semiconductors, a line moved by 0.03 eV on average and 0.16 at most with the holes twice as far apart, at the same coverage (21 holes, in PBEsol); by 0.03 eV on average and 0.10 at most with a thicker slab (9 holes, in PBEsol); by 0.01 eV on average and 0.08 at most with a finer k-mesh (15 holes, in PBEsol); by 0.03 eV on average and 0.13 at most with a cutoff of 600 eV and exact projectors (9 holes, in r²SCAN). Between our thin slabs of one compound, the distance of the substrate's own lines from each other varies by up to about 0.4 eV (0.7 in SrTiO₃). No shift of a surface species from a free molecule was checked against measurements, and such a one also has the error of the face's vacuum level. The lines are for this coverage, and include the field of the species in the other cells. In three PBEsol tests outside metals, a quarter of the coverage moved a line by 0.14 to 0.37 eV, or 14 to 27% of the species' change to the vacuum level. A line also depends on its structure: bonds 0.02 Å shorter moved one molecule's Hf 4f by 0.22 eV.", "substrate": {"about": "Its own lines are of a hole on one atom near the clean slab's middle, which is only 5 Å under its outermost atoms, moved by their initial-state shifts to the mean of that element's atoms there.", "binding_energy_eV": {"Si 2p3/2": {"r²SCAN": 108.81, "HSE06": 108.85, "PBEsol": 108.57}, "O 1s": {"r²SCAN": 538.17, "HSE06": 538.16, "PBEsol": 538.18}}, "standard_deviation_of_those_atoms'_levels_in_r²SCAN_eV": {"Si": 0.18, "O": 0.16}, "electronic_permittivity_in_the_slab's_middle_in_r²SCAN": 2.3, "change_of_the_vacuum_level_from_the_clean_face's_in_r²SCAN_eV": -1.21}, "lines": [{"line": "O 1s", "atom": "O1", "which_is": "O in butanal, bonded to C, and to Si of the surface", "atoms_like_it_with_itself": 1, "bond_lengths_ang": {"C": [1.24], "surface Si": [1.84]}, "height_over_the_clean_face's_outermost_heavy_atom_ang": 0.2, "doubt": "Its energy was slow to settle, probably as electrons drifted into a level that the hole pulls down. So every functional's value may include some or all of that transfer, and a measured line may be split, or lie higher. ", "binding_energy_eV": {"r²SCAN": 540.57, "HSE06": 540.64, "PBEsol": 540.55}, "shifts": [{"from": "the substrate's own line", "eV": {"r²SCAN": 2.4, "HSE06": 2.48, "PBEsol": 2.37}, "initial-state_part_in_r²SCAN_eV": 2.65, "final-state_part_in_r²SCAN_eV": -0.25}, {"from": "free butanal's O bonded to C", "eV": {"r²SCAN": 2.37, "HSE06": 2.43, "PBEsol": 2.26}, "initial-state_part_in_r²SCAN_eV": 3.55, "final-state_part_in_r²SCAN_eV": -1.18}], "in_r²SCAN": {"bader_charge_without_and_with_the_hole_e": [-1.26, -0.75], "species'_gain_of_bader_electrons_with_the_hole": 0.14, "correction_for_the_hole's_images_already_included_eV": 2.36}}, {"line": "C 1s", "atom": "C2", "which_is": "C in butanal, bonded to H, O and C", "atoms_like_it_with_itself": 1, "bond_lengths_ang": {"H": [1.1], "O": [1.24], "C": [1.46]}, "height_over_the_clean_face's_outermost_heavy_atom_ang": 1.0, "rerun": "So r²SCAN and HSE06 were run again from r²SCAN's own ground state, which stops sooner, with less of that transfer, and those are the values here. Where a transfer is real, the first value may be the better one. PBEsol's correction for the images takes the new dipole too. At first r²SCAN gave 294.31 eV.", "doubt": "Its energy was slow to settle, probably as electrons drifted into a level that the hole pulls down. So every functional's value may include some or all of that transfer, and a measured line may be split, or lie higher. ", "binding_energy_eV": {"r²SCAN": 294.49, "HSE06": 295.03, "PBEsol": 294.18}, "shifts": [{"from": "free butanal's C bonded to H, O and C", "eV": {"r²SCAN": 0.84, "HSE06": 1.25, "PBEsol": 0.59}, "initial-state_part_in_r²SCAN_eV": 2.88, "final-state_part_in_r²SCAN_eV": -2.04}], "in_r²SCAN": {"bader_charge_without_and_with_the_hole_e": [0.82, -0.14], "species'_gain_of_bader_electrons_with_the_hole": 0.58, "correction_for_the_hole's_images_already_included_eV": 2.22}}, {"line": "C 1s", "atom": "C3", "which_is": "C in butanal, bonded to 2 H and 2 C", "atoms_like_it_with_itself": 2, "bond_lengths_ang": {"H": [1.09, 1.09], "C": [1.46, 1.56]}, "height_over_the_clean_face's_outermost_heavy_atom_ang": 0.9, "binding_energy_eV": {"r²SCAN": 291.91, "HSE06": 291.99, "PBEsol": 291.86}, "shifts": [{"from": "free butanal's C bonded to 2 H and 2 C (the one at 291.14 eV in r²SCAN, 1.50 and 1.52 Å from its heavy neighbours)", "eV": {"HSE06": 0.81, "PBEsol": 0.68}, "initial-state_part_in_r²SCAN_eV": 1.55, "final-state_part_in_r²SCAN_eV": -0.78}], "in_r²SCAN": {"bader_charge_without_and_with_the_hole_e": [0.04, -1.12], "species'_gain_of_bader_electrons_with_the_hole": 0.12, "correction_for_the_hole's_images_already_included_eV": 2.41}}, {"line": "C 1s", "atom": "C4", "which_is": "C in butanal, bonded to 3 H and C", "atoms_like_it_with_itself": 1, "bond_lengths_ang": {"H": [1.09, 1.09, 1.09], "C": [1.52]}, "height_over_the_clean_face's_outermost_heavy_atom_ang": 1.6, "binding_energy_eV": {"r²SCAN": 291.16, "HSE06": 291.17, "PBEsol": 291.12}, "shifts": [{"from": "free butanal's C bonded to 3 H and C", "eV": {"r²SCAN": 0.37, "HSE06": 0.38, "PBEsol": 0.3}, "initial-state_part_in_r²SCAN_eV": 1.14}], "in_r²SCAN": {"bader_charge_without_and_with_the_hole_e": [0.03, -1.11], "species'_gain_of_bader_electrons_with_the_hole": 0.06, "correction_for_the_hole's_images_already_included_eV": 2.49}}, {"line": "Si 2p3/2", "atom": "Si5", "which_is": "surface Si bonded to 4 O, and to O of the species", "atoms_like_it_with_itself": 1, "bond_lengths_ang": {"O": [1.69, 1.72, 1.73, 1.74], "species O": [1.84]}, "height_over_the_clean_face's_outermost_heavy_atom_ang": -1.5, "binding_energy_eV": {"r²SCAN": 109.53, "HSE06": 109.62, "PBEsol": 109.25}, "shifts": [{"from": "the substrate's own line", "eV": {"r²SCAN": 0.72, "PBEsol": 0.68}, "initial-state_part_in_r²SCAN_eV": 0.97, "final-state_part_in_r²SCAN_eV": -0.25}], "in_r²SCAN": {"bader_charge_without_and_with_the_hole_e": [3.23, 3.35], "correction_for_the_hole's_images_already_included_eV": 2.19}}], "agreement_of_the_functionals": {"shifts_whose_sign_they_agree_on": 6, "shifts_whose_sign_they_disagree_on": 0, "their_mean_span": "0.21 eV, or 17% of the shifts' mean size"}, "clean_face's_top_atoms'_binding_energies_in_r²SCAN_eV": ["O bonded to H and Si, 0.3 Å deep: 538.64", "Si bonded to 4 O, 1.1 Å deep: 109.34", "O bonded to 2 Si, 1.6 Å deep: 537.91"], "structure": {"about": "In Å, with z along the outward normal. The atoms with lines are numbered, and the rest of the species and the slab's nearest atoms follow.", "cell_ang": [[12.048, 0.0, 0.0], [-0.184, 12.041, 0.0], [0.0, 0.0, 23.0]], "atoms": ["O1 0.00 0.00 0.00", "C2 -0.08 -0.94 0.81", "C3 -0.95 -2.11 0.72", "C4 -3.25 -2.88 1.44", "Si5 -0.75 0.18 -1.67", "C -2.23 -1.76 1.55", "H -4.14 -2.63 2.03", "H -2.84 -3.82 1.80", "H -3.55 -3.02 0.40", "H -2.65 -0.83 1.16", "H -1.95 -1.59 2.59", "H -1.23 -2.33 -0.31", "H -0.46 -2.96 1.17", "H 0.52 -0.81 1.72", "O 0.25 1.16 -2.60", "O -1.46 1.62 -1.08", "O 0.20 -1.20 -2.13", "O -2.27 -0.66 -1.55", "H -3.53 -5.52 -0.57", "O -2.08 0.64 -4.06", "O -2.57 -5.49 -0.49", "O -5.12 -1.21 -1.15", "Si -2.79 2.43 -1.44", "Si 0.33 1.89 -4.02", "Si -3.88 -0.27 -1.75", "Si 1.38 -1.67 -3.15", "O -1.91 -1.98 -3.96", "O -4.00 1.28 -1.16", "Si -2.86 -0.74 -4.35", "O 2.13 -4.57 -0.69"]}, "run_times": ["the ground state of a slab in VASP, in PBEsol and then r²SCAN and then HSE06, with its answer to a field (108 atoms): 815 s on 16 vCPUs (AMD EPYC).", "a core hole of a slab in VASP, in PBEsol and then r²SCAN and then HSE06, 5 runs (108 atoms): 496 to 928 s each on 16 vCPUs (AMD EPYC, Intel Xeon).", "a core hole of a slab in VASP, in r²SCAN and then HSE06 (108 atoms): 1,091 s on 16 vCPUs (Intel Xeon)."]}